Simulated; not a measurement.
{"material": "amorphous Hf₇₂W₂₈ oxide", "family": "optical oxide films and glasses", "design": {"base": "Hf", "second": "W", "second_percent": 28, "third": null, "third_percent": 0, "fourth": null, "fourth_percent": 0}, "nominal_atomic_percent": {"Hf": 21.95, "O": 69.51, "W": 8.54}, "method": "One cell of this glass, which learned potentials quenched from the melt and DFT then relaxed. One cell's values scatter about the glass's. Springs kept the hot anions from pairing. So fast a quench leaves more disorder than a real glass has, and the composition may really crystallise or unmix. VASP then calculated the cells in r²SCAN+rVV10 at one k-point, without spin. A cell counts as relaxed if no force is over 0.15 eV/Å. A learned potential proposes how the ions follow a strain or a field, and directions in which it slides are pinned. That can leave one cell's modulus a fifth too high. The moduli are Voigt's averages, an upper bound. Neighbours are counted within 1.32 times the cation's usual distance to its three nearest anions, and their means are over the cations. The mean bond length averages each kind of bond's median. The formation energy is from the elements' crystals and molecules, whose runs had their own cutoff and k-meshes, with no correction. The electrons' responses are plain r²SCAN's. The spectrum is of independent electrons on a finer mesh, with the empty bands raised by HSE06's shift. Tauc's line is fitted where α is 30,000 to 200,000 per cm, and no gap is given where it ends well below the cells' lowest transitions. The index is at 633 nm, from ε∞ in a finite field, with that spectrum's dispersion.", "check_against_measurements": {"summary": "Against measurements on dense films and bulk glasses of oxides and oxynitrides, this method's mean error, and its root-mean-square error in a change, were: density 1% low and 5% (45 cases); Young's modulus 18% low and 21% (29 cases); index 1% high and 3% (34 cases); dielectric constant κ 3% low and 37% (76 cases); Tauc gap 13% low and 23% (31 cases, and 1 with no value). Over amorphous materials of all sorts, they were 1% high and 2% for 50 bond lengths, and 1% high and 13% for 53 coordination numbers. No formation energy or thermal conductivity was compared.", "properties": {"density": {"bar": "met", "least_change_taken_as_resolved": "12%"}, "Young's modulus": {"bar": "missed, with an error in a change of 21% (23% among films), against a bar of 11% and 64% for predicting no change", "least_change_taken_as_resolved": "26%"}, "refractive index": {"bar": "missed, with an error in a change of 4.1% among films, against a bar of 3.5% and 19% for predicting no change", "least_change_taken_as_resolved": "7%"}, "dielectric constant κ": {"bar": "missed, with an error in a change of 37% (45% among films), against a bar of 15% and 90% for predicting no change", "least_change_taken_as_resolved": "57%"}, "Tauc gap": {"bar": "missed, with an error in a change of 23%, against a bar of 9% and 39% for predicting no change", "least_change_taken_as_resolved": "26%"}, "mean bond length": {"bar": "missed, with an error in a change of 2.7% among films, against a bar of 2% and 22% for predicting no change", "least_change_taken_as_resolved": "4%"}, "mean coordination number": {"bar": "missed, with an error in a change of 13% (15% among films), against a bar of 10% and 69% for predicting no change", "least_change_taken_as_resolved": "17%"}}}, "atoms_in_the_cell": {"Hf": 22, "O": 68, "W": 8}, "density_g_per_cm3": 8.056, "youngs_modulus_gpa": 108.701, "mean_coordination": 6.067, "mean_bond_length_angstrom": 2.038, "formation_energy_ev_per_atom": -3.234, "bulk_modulus_gpa": 76.047, "shear_modulus_gpa": 43.075, "failures": [], "structure_from_the_learned_potential": {"cubic_cell_side_angstrom": 11.072, "positions_angstrom": {"Hf": [[10.8, 10.882, 8.134], [8.61, 10.666, 2.644], [6.832, 7.689, 2.419], [8.508, 5.262, 3.729], [6.273, 4.326, 6.341], [9.767, 9.62, 10.929], [9.208, 5.235, 7.5], [6.517, 3.914, 9.943], [3.047, 4.897, 8.094], [7.501, 0.796, 10.044], [10.552, 7.858, 6.421], [10.405, 0.456, 5.129], [3.47, 3.923, 4.813], [10.339, 7.735, 2.487], [1.168, 10.826, 2.634], [3.789, 2.093, 9.236], [11.06, 2.898, 2.932], [0.847, 5.809, 4.634], [0.895, 3.153, 6.283], [5.111, 10.202, 4.17], [6.031, 3.83, 2.459], [0.645, 7.234, 9.782]], "O": [[3.609, 0.041, 9.828], [0.347, 10.462, 0.743], [6.236, 10.147, 10.264], [5.528, 3.782, 4.515], [10.423, 9.617, 3.301], [2.118, 3.19, 8.336], [1.665, 1.786, 2.422], [3.587, 10.152, 5.518], [9.253, 11.039, 9.446], [4.368, 4.028, 6.712], [10.678, 4.792, 6.204], [10.865, 9.087, 9.188], [3.775, 3.355, 2.745], [8.086, 5.071, 5.704], [7.925, 3.538, 2.956], [10.401, 9.801, 6.395], [1.752, 10.176, 7.474], [2.118, 8.791, 10.35], [8.424, 7.383, 7.02], [1.017, 0.56, 9.582], [10.399, 4.81, 3.277], [10.07, 7.008, 4.606], [8.407, 0.116, 4.701], [3.122, 5.947, 4.054], [11.068, 5.377, 10.592], [7.428, 7.56, 4.513], [10.353, 3.161, 0.933], [6.006, 0.614, 5.225], [5.601, 6.339, 6.207], [1.426, 3.853, 4.152], [4.776, 8.199, 3.34], [2.244, 6.381, 9.052], [5.809, 1.963, 9.636], [7.235, 2.557, 6.603], [2.619, 2.174, 5.539], [10.301, 0.933, 2.96], [8.346, 8.34, 9.943], [8.705, 8.935, 1.584], [10.803, 7.865, 0.494], [10.517, 6.666, 8.168], [6.755, 9.807, 2.988], [7.229, 4.788, 8.177], [8.65, 6.669, 2.288], [10.0, 3.786, 8.725], [10.554, 2.454, 4.931], [3.971, 0.437, 3.192], [1.292, 0.007, 4.684], [1.23, 7.362, 5.883], [2.772, 11.016, 1.169], [8.368, 0.203, 0.742], [2.136, 4.867, 6.228], [1.093, 6.878, 2.881], [6.118, 7.597, 0.471], [5.916, 4.436, 0.607], [6.992, 0.135, 7.915], [6.428, 5.782, 2.961], [0.662, 1.19, 6.859], [2.265, 9.095, 2.876], [8.371, 5.151, 10.667], [3.387, 6.931, 1.302], [8.181, 2.665, 10.262], [3.267, 2.255, 0.137], [9.283, 0.876, 6.896], [4.504, 4.095, 9.27], [6.085, 9.246, 5.979], [6.058, 7.825, 8.429], [3.697, 1.007, 7.496], [5.49, 1.856, 1.634]], "W": [[6.803, 7.654, 6.187], [6.595, 8.431, 10.004], [3.694, 1.747, 1.844], [3.058, 7.437, 2.884], [7.446, 0.822, 6.352], [2.521, 0.247, 6.345], [9.795, 4.112, 10.554], [2.097, 10.541, 10.567]]}}, "structure_relaxed_by_dft": {"cubic_cell_side_angstrom": 11.016, "positions_angstrom": {"Hf": [[10.717, 10.852, 8.105], [8.566, 10.628, 2.647], [6.798, 7.651, 2.395], [8.453, 5.261, 3.721], [6.232, 4.289, 6.314], [9.705, 9.578, 10.882], [9.156, 5.227, 7.478], [6.499, 3.914, 9.892], [3.048, 4.908, 8.054], [7.442, 0.796, 10.007], [10.508, 7.825, 6.385], [10.347, 0.454, 5.11], [3.446, 3.874, 4.793], [10.282, 7.693, 2.483], [1.178, 10.77, 2.624], [3.774, 2.104, 9.163], [10.989, 2.9, 2.935], [0.851, 5.78, 4.608], [0.871, 3.158, 6.305], [5.065, 10.142, 4.143], [6.016, 3.778, 2.464], [0.654, 7.206, 9.747]], "O": [[3.582, 0.055, 9.738], [0.339, 10.413, 0.741], [6.194, 10.089, 10.266], [5.501, 3.745, 4.5], [10.381, 9.578, 3.299], [2.1, 3.201, 8.3], [1.654, 1.794, 2.415], [3.567, 10.042, 5.512], [9.172, 10.977, 9.401], [4.338, 3.955, 6.696], [10.625, 4.821, 6.155], [10.816, 9.062, 9.149], [3.764, 3.358, 2.719], [8.039, 5.049, 5.696], [7.909, 3.492, 2.981], [10.359, 9.76, 6.369], [1.745, 10.127, 7.485], [2.108, 8.745, 10.328], [8.397, 7.352, 6.984], [0.963, 0.624, 9.554], [10.351, 4.817, 3.252], [10.013, 6.993, 4.567], [8.342, 0.115, 4.686], [3.118, 5.908, 4.032], [0.047, 5.317, 10.516], [7.41, 7.484, 4.481], [10.312, 3.12, 0.926], [5.934, 0.637, 5.177], [5.537, 6.302, 6.147], [1.42, 3.841, 4.126], [4.761, 8.138, 3.307], [2.268, 6.407, 9.001], [5.78, 1.97, 9.585], [7.169, 2.519, 6.627], [2.565, 2.151, 5.517], [10.245, 0.936, 2.962], [8.3, 8.29, 9.89], [8.661, 8.892, 1.596], [10.737, 7.816, 0.489], [10.481, 6.646, 8.137], [6.715, 9.749, 2.977], [7.185, 4.794, 8.136], [8.603, 6.626, 2.242], [9.991, 3.738, 8.623], [10.498, 2.457, 4.93], [3.891, 0.425, 3.191], [1.288, 11.004, 4.672], [1.248, 7.348, 5.837], [2.759, 10.981, 1.135], [8.325, 0.207, 0.746], [2.135, 4.848, 6.195], [1.098, 6.842, 2.851], [6.082, 7.517, 0.456], [5.925, 4.413, 0.621], [6.925, 0.094, 7.902], [6.407, 5.734, 2.958], [0.652, 1.18, 6.83], [2.268, 9.043, 2.82], [8.376, 5.14, 10.554], [3.376, 6.824, 1.264], [8.172, 2.652, 10.19], [3.253, 2.276, 0.121], [9.208, 0.863, 6.873], [4.503, 4.109, 9.225], [6.106, 9.224, 5.92], [6.028, 7.794, 8.339], [3.713, 1.009, 7.431], [5.467, 1.807, 1.639]], "W": [[6.766, 7.602, 6.158], [6.546, 8.379, 9.943], [3.652, 1.74, 1.826], [3.048, 7.371, 2.843], [7.368, 0.783, 6.331], [2.508, 0.23, 6.314], [9.779, 4.055, 10.471], [2.062, 10.508, 10.481]]}}, "run_times": ["melt and quench on the learned potential PET-MAD-S 1.6 (with VASP's single points, to correct its pressure), 6 runs (98 to 102 atoms): 6,976 to 23,292 s each on 4 vCPUs (AMD EPYC).", "r²SCAN+rVV10 relaxation in VASP, 6 runs (98 to 102 atoms): 517 to 1,484 s each on 16 vCPUs (AMD EPYC).", "r²SCAN response to a field in VASP, 4 runs (98 to 102 atoms): 2,393 to 4,867 s each on 16 vCPUs (AMD EPYC, Intel Xeon).", "r²SCAN response to a field in VASP (again, by damped steps, as the Born charges had missed their sum rule) (102 atoms): 4,271 s on 16 vCPUs (AMD EPYC).", "r²SCAN+rVV10 force constants in VASP, 4 runs (98 to 102 atoms): 659 to 1,352 s each on 16 vCPUs (AMD EPYC, Intel Xeon).", "r²SCAN+rVV10 elastic constants in VASP, 6 runs (98 to 102 atoms): 1,115 to 2,015 s each on 16 vCPUs (AMD EPYC, Intel Xeon).", "HSE06 levels in VASP, 4 runs (98 to 102 atoms): 232 to 283 s each on 16 vCPUs (AMD EPYC).", "r²SCAN optical spectrum in VASP, 4 runs (98 to 102 atoms): 657 to 1,189 s each on 16 vCPUs (AMD EPYC)."]}